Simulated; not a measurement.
{"formula": "Hg3AsI3", "space_group": "Pm", "property": "relaxed structure and formation energy", "method": {"name": "r²SCAN+rVV10", "program": "dft"}, "notes": ["The values with spin–orbit coupling rest on a further run, with no atom moved. All the others leave it out.", "The hull is built from a list of measured and predicted phases of these elements, in the same method. Most of those were relaxed by a learned potential and then loosely by DFT, which in a few left the potential's cell as it was.", "A label such as Hg1 counts that element's sites, in the structure's order."], "caution": "Some of these results are doubtful; see the notes after them.", "values": {"formation_energy_eV_per_atom": -0.227, "energy_above_hull_meV_per_atom": 36, "cohesive_energy_eV_per_atom": 1.61, "band_gap_eV": 0.62, "gap_is_direct": true, "least_direct_gap_eV": 0.62, "density_g_per_cm3": 7.19, "volume_Å3_per_atom": 34.9, "magnetic_order": "none", "formation_energy_with_spin_orbit_eV_per_atom": -0.228, "band_gap_with_spin_orbit_eV": 0.55, "least_direct_gap_with_spin_orbit_eV": 0.55, "dimensions_of_bonding": 3, "is_polar": true, "nearest_neighbours_Å": {"Hg–As": 2.51, "Hg–I": 2.73}, "neighbours": {"Hg1": "1 As at 2.51 Å and 3 I (1 at 2.73 and 2 at 3.21 Å) [HgAsI₃, with angles of 90, 94, 100 and 165°; 2 more I at 3.76 Å]", "Hg2": "1 As at 2.53 Å and 3 I (1 at 2.84 and 2 at 3.08 Å) [HgAsI₃, with angles of 96, 99, 104 and 149°]", "Hg3": "2 As at 2.56 Å (132° apart) and 2 I at 2.88 and 3.33 Å [HgAs₂I₂, with angles of 88, 93, 114 and 132°]", "As": "4 Hg (1 at 2.51, 1 at 2.53 and 2 at 2.56 Å)", "I1": "2 Hg at 2.73 and 2.84 Å (84° apart)", "I2": "3 Hg (1 at 2.88 and 2 at 3.21 Å)", "I3": "3 Hg (2 at 3.08 and 1 at 3.33 Å)"}, "shortest_distances_of_other_pairs_Å": {"Hg–Hg": 3.73}, "lowest_mixture_of_other_formulas": [{"formula": "Hg4AsI5", "space_group": "Cmce", "share_of_atoms": 0.476, "formation_energy_eV_per_atom": -0.291, "structure_is_from": "the Materials Project"}, {"formula": "Hg4As2I3", "space_group": "Pa-3", "share_of_atoms": 0.429, "formation_energy_eV_per_atom": -0.224, "structure_is_from": "the Materials Project"}, {"formula": "HgI", "space_group": "I4/mmm", "share_of_atoms": 0.095, "formation_energy_eV_per_atom": -0.295, "structure_is_from": "the Materials Project"}], "energy_above_that_mixture_meV_per_atom": 36}, "structure": {"cell": {"a": 7.404, "b": 4.681, "c": 7.201, "beta": 78.21}, "sites": [["Hg", "1a", 0, 0, 0], ["Hg", "1a", 0.5301, 0, 0.888], ["Hg", "1b", 0.2335, 0.5, 0.5818], ["As", "1a", 0.263, 0, 0.7179], ["I", "1a", 0.6591, 0, 0.2326], ["I", "1b", 0.1949, 0.5, 0.1925], ["I", "1b", 0.7743, 0.5, 0.707]], "relaxed_in": "r²SCAN+rVV10", "before_relaxation": {"source": "a calculated one, made by putting other elements into a structure from the Materials Project or the Crystallography Open Database and relaxing it with the learned potential PET-OMat", "space_group": "Pm", "cell": {"a": 7.636, "b": 4.687, "c": 7.979, "beta": 90.4}, "sites": [["Hg", "1a", 0, 0, 0], ["Hg", "1a", 0.4882, 0, 0.7943], ["Hg", "1b", 0.0857, 0.5, 0.5863], ["As", "1a", 0.1581, 0, 0.7174], ["I", "1a", 0.6545, 0, 0.1182], ["I", "1b", 0.1498, 0.5, 0.2192], ["I", "1b", 0.6681, 0.5, 0.6165]]}}, "notes_on_the_results": {"notes": ["DFT reaches this structure both by itself and after a learned potential has taken the relaxation's first steps. No distortion of lower symmetry was looked for, except any that an order of spins or orbitals brings, so the crystal may be unstable against one.", "With a gap as narrow as this crystal's, r²SCAN+rVV10 can put the wrong valley lowest, as it does in Ge.", "The crystal's relaxation moved far from the starting structure.", "Through their 1 As and 3 I, Hg1 and Hg2 each share corners with 8 Hg (Hg–I/As–Hg 84 to 126°). Through its 2 As and 2 I, Hg3 shares corners with 10 Hg (Hg–As/I–Hg 101 to 132°).", "The formation energy is relative to solid Hg, grey As and solid I₂.", "No moments survive from a start with parallel spins.", "The band gap is direct, at Γ.", "Spin–orbit coupling changes the gap by at most a third, and on average narrows the direct gaps by under a third of the least one, so the bands are taken not to be inverted by it.", "At its size, the gap in r²SCAN+rVV10 is typically 20 to 40% too narrow, by our tests, and can be under half the real one."], "on_the_method": {"known_error": "On compounds with a large volume per atom in our tests, it missed measured formation enthalpies by 0.06 eV per atom and volumes by 1.7% on average. Its competing phases and elements may have used any of our builds. Put on one zero, their energies agreed within 0.13 meV per atom in nine of ten, but about one magnetic run in fifty ended in another state."}}, "run_times": {"relaxation_and_ground_state": ["r²SCAN+rVV10 single point, 3 runs (7 atoms): from 14 s (54 k-points) to 42 s (36 k-points, spin-polarised) on 4 vCPUs (Intel Xeon), summing to 93 s.", "r²SCAN+rVV10 single point, 2 runs (7 atoms, 192 k-points): 13 to 14 s each on 16 vCPUs (Intel Xeon).", "r²SCAN+rVV10 relaxation (7 atoms, 72 k-points, 12 steps): 6 s on one H100 GPU.", "r²SCAN+rVV10 relaxation, 3 runs (7 atoms): from 19 s (36 k-points, 10 steps) to 36 s (72 k-points, 5 steps) on 4 vCPUs (Intel Xeon), summing to 79 s.", "r²SCAN+rVV10 relaxation (7 atoms, 150 k-points, 5 steps): 22 s on 16 vCPUs (Intel Xeon Platinum 8488C).", "r²SCAN+rVV10 single point with band energies (7 atoms, 120 k-points, bands at 164 k-points): 5 s on one H100 GPU.", "r²SCAN+rVV10 single point with band energies (7 atoms, 120 k-points, bands at 5 k-points): 31 s on 4 vCPUs (Intel Xeon Platinum 8259CL).", "r²SCAN+rVV10+SOC single point with band energies (7 atoms, 54 k-points, bands at 12 k-points): 3 s on one H100 GPU.", "r²SCAN+rVV10+SOC single point with band energies (7 atoms, 54 k-points, with a search for the band edges over many further k-points): 20 s on 16 vCPUs (Intel Xeon).", "Together these used 32 vCPU-minutes and 14 s of an H100."]}}